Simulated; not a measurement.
{"formula": "ZrIrCuSn", "space_group": "F-43m", "property": "spin–orbit splittings at the band edges", "method": {"name": "r²SCAN with spin–orbit coupling", "program": "dft", "known_error": "In our tests on 11 semiconductors with no atom heavier than tellurium, r²SCAN's split-off energies were typically 5% under the measured ones (in Carrier and Wei, arXiv:cond-mat/0403409), while its gaps are usually too narrow, and its spin splittings have had only one test against measurement (Sakano et al., arXiv:1205.3005)."}, "notes": ["The bands, and so the gap, were made self-consistent with spin–orbit coupling, with no atom moved.", "Coordinates of k are in the reciprocal axes of the conventional cell.", "The remaining notes are on the crystal's structure and ground state.", "In an intermetallic compound, boride, carbide or silicide of a transition metal, the gap in r²SCAN can be too wide as well as too narrow."], "caution": "Some of these results are doubtful; see the notes after them.", "structure": {"cell": {"a": 6.468}, "sites": [["Zr", "4a", 0, 0, 0], ["Ir", "4c", 0.25, 0.25, 0.25], ["Cu", "4d", 0.75, 0.75, 0.75], ["Sn", "4b", 0.5, 0.5, 0.5]], "relaxed_in": "r²SCAN", "starting_structure": "a calculated one from the Open Quantum Materials Database"}, "values": {"r²SCAN_gap_without_the_coupling_eV": 0.3, "r²SCAN_gap_with_the_coupling_eV": 0.37, "valence_top_at": "near k = (0.37, 0.38, 0)", "conduction_bottom_at": "X", "valence_spin_splitting_meV": 8, "conduction_spin_splitting_meV": 0, "conduction_spin_splitting_coefficient_α_eV_Å": 0.07}, "ground_state": {"method": "r²SCAN", "program": "dft", "energy_above_hull_meV_per_atom": 97, "magnetic_order": "none"}, "notes_on_the_results": {"notes": ["r²SCAN's gap with the coupling, 0.37 eV, is well under HSE06's with spin–orbit coupling, 0.78, which can make the spin splittings many times too large.", "Without the coupling, neither edge is a threefold level that lies clear of the other bands, so no split-off energy is given.", "Spins at the valence edge: the band's two branches lie 8.4 meV apart. The edge is a valley away from the k-points at which time reversal makes them meet, so it has no linear coefficient. Of such points the band comes nearest to the edge at L, 29 meV lower, near which its branches part by 2αk, with α of 0.07 eV Å along [1 1 1] and next to nothing across it.", "Spins at the conduction edge: the band's two branches lie within 1 meV of each other. Near X they part by 2αk, with a linear coefficient α of 0.07 eV Å across [1 0 0] and next to nothing along it. The spins turn the opposite way to k as k goes round the point, in Dresselhaus's pattern. Their component along any one axis makes up at most 50% of their squared length, with each direction of k weighted by its splitting squared. The points that are equivalent to it, or nearly, have other axes, and over them all the share is 33%. Rashba's pattern makes up 0% of the spins' squared length, with the same weights."]}, "run_times": {"this_property": ["r²SCAN+SOC single point with band energies (4 atoms, 6×6×6 k-mesh, with a search for the band edges over many further k-points): 46 s on 4 vCPUs (Intel Xeon)."]}}